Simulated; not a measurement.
{"formula": "AgAu2GeTe4", "space_group": "I-42m", "property": "electric field gradients and quadrupole couplings", "method": {"name": "r²SCAN+rVV10", "program": "dft", "known_error": "These runs use's own PAW data, which differ from the ground state's."}, "notes": ["The gradients are for atoms at rest. Vzz is the tensor's principal value of largest size. A coupling is the size of eQVzz/h, for the isotope's tabulated quadrupole moment Q (Stone, IAEA, INDC(NDS)-0833, 2021).", "Spin–orbit coupling is left out, which can move the gradients at and beside Au and Te. In our tests it moved some heavy elements' by next to nothing, and Bi's in Bi₂Se₃ by over half."], "caution": "Some of these results are doubtful; see the notes after them.", "values": {"sites": {"Ag": {"Vzz_1e21_V_per_m2": 3.42, "asymmetry": 0.0}, "Au": {"Vzz_1e21_V_per_m2": -1.78, "asymmetry": 0.0, "Vzz_axis": "along c", "isotope": "197Au", "quadrupole_coupling_size_MHz": 23.6, "highest_NQR_line_MHz": 11.8}, "Ge": {"Vzz_1e21_V_per_m2": 0.21, "asymmetry": 0.0, "isotope": "73Ge", "quadrupole_coupling_size_MHz": 0.991, "highest_NQR_line_MHz": 0.165}, "Te": {"Vzz_1e21_V_per_m2": 37.3, "asymmetry": 0.42}}}, "structure": {"cell": {"a": 6.224, "c": 12.387}, "sites": [["Ag", "2a", 0, 0, 0], ["Au", "4d", 0, 0.5, 0.25], ["Ge", "2b", 0, 0, 0.5], ["Te", "8i", 0.2425, 0.2425, 0.3749]], "relaxed_in": "r²SCAN+rVV10", "starting_structure": "a calculated one from the Alexandria database"}, "ground_state": {"method": "r²SCAN+rVV10", "program": "dft", "energy_above_hull_meV_per_atom": 67, "magnetic_order": "none"}, "notes_on_the_results": {"notes": ["By Löwdin's projections in the DFT code, Au's d orbitals hold 9.73 electrons, and dxy + dx²−y² − (dxz + dyz)/2 − dz² is 0.00, with z along the axis of Vzz. These counts move charge from anions to cations, so they compare only between sites with like neighbours, and to about 0.03 electron. A positive imbalance makes Vzz more positive, but uneven p orbitals, which aren't counted, often outweigh it.", "The gradient at Au is less sure than the known error says. Those of linear gold(I) were 11 to 38% too small, and those of square-planar gold(III) up to 1.9 mm/s off, most of all where the measured one is near zero.", "At Ag, Ge and Te, a coarser mesh of k-points may change the gradient by up to a quarter, or by 0.04 × 10²¹ V/m² where it is small."]}, "run_times": {"this_property": ["r²SCAN+rVV10 single point with electric field gradients (8 atoms, 2,025 k-points): 2.5 min on 4 vCPUs (Intel Xeon).", "r²SCAN+rVV10 single point with electric field gradients on a coarser k-mesh as a check (8 atoms, 800 k-points): 52 s on 4 vCPUs (Intel Xeon).", "r²SCAN+rVV10 single point (8 atoms, 392 k-points): 47 s on 4 vCPUs (AMD EPYC).", "Together these used 17 vCPU-minutes."]}}